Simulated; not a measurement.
{"formula": "Sr3Ta5O15", "space_group": "P4/mbm", "property": "orbital make-up of the electronic states", "method": {"name": "r²SCAN, with Löwdin's projections of the states", "program": "our DFT code", "known_error": "In our tests on 61 crystals, our DFT code and VASP agreed within 0.05 eV on a centre and 1 point on a share nine times in ten, but another choice of orbitals often changes a share by 10 to 60% of itself, and typically moves a centre by 0.1 eV, or by 0.3 for an early metal's d and 0.7 for a metal's p."}, "notes": ["Our DFT code projects the states on free atoms' orbitals, made orthogonal by Löwdin's method, and our own script averages over energy, so counts and shares are approximate.", "A shell's centre is the mean energy of the middle 80% of its filled states, over all its element's atoms, and its marks are the means around their 10% and 90% points. Its count includes its share of the bonds, so a formally empty shell has one too.", "What a shell has below the lowest energy that is counted, as in the 2s bands of N, O and F, is left out, so its count can be short.", "Energies are from the Fermi level, and states are counted down to −12 eV. A shell may have gaps between its marks, so its centre is a mean and needn't be a level. Weight in a distant band can pull a mark far out, and the centre too.", "Densities of states are of both spins, and are converged to about 5%, except beside narrow peaks and in dips. Those at the Fermi level are averaged over about 0.1 eV, so beside a steep edge they take in its tail.", "The rest of the states lies in shells that aren't named, such as most elements' outer s, or in no orbital, as between the atoms. Most metals' empty p shells aren't projected on, so their neighbours' counts and shares take in part of that weight.", "The empty d shell of Sr is projected on for the shares, and not for the counts.", "The d shell of Sr is wide enough to take in part of the neighbours' states, so its weight at the Fermi level can be too high.", "These states are calculated without spin–orbit coupling, which would split Ta 5d."], "caution": "The crystal's structure or ground state is in some doubt; see the notes after the results.", "structure": {"cell": {"a": 12.464, "c": 3.946}, "sites": [["Sr", "2a", 0, 0, 0], ["Sr", "4g", 0.1641, 0.6641, 0], ["Ta", "2c", 0, 0.5, 0.5], ["Ta", "8j", 0.0808, 0.21, 0.5], ["O", "2d", 0, 0.5, 0], ["O", "4h", 0.2692, 0.7692, 0.5], ["O", "8i", 0.0832, 0.2055, 0], ["O", "8j", 0.008, 0.6588, 0.5], ["O", "8j", 0.0621, 0.8637, 0.5]], "relaxed_in": "r²SCAN", "starting_structure": "a calculated one from the Materials Project"}, "values": {"filled_shells": {"Ta 5d": {"electrons_per_atom": 2.4, "centre_eV": -7.22, "lower_mark_eV": -8.7, "upper_mark_eV": -3.4}, "O 2p": {"electrons_per_atom": 5.0, "centre_eV": -5.98, "lower_mark_eV": -8.3, "upper_mark_eV": -4.2}}, "states_at_the_fermi_level_per_eV_per_atom": 0.11, "mean_states_per_eV_per_atom_in_ranges_from_the_fermi_level": {"−1.5 to 0 eV": 0.029, "−0.3 to 0 eV": 0.1, "0 to 0.3 eV": 0.13, "0 to 1.5 eV": 0.31}, "shares_at_the_fermi_level_percent": {"Ta 5d": 89, "O 2p": 8, "Sr 4d": 2, "the rest": 1}, "states_at_the_fermi_level_per_eV_per_atom_of_its_element": {"Sr 4d": 0.013, "Ta 5d": 0.44, "O 2p": 0.013}}, "ground_state": {"method": "r²SCAN", "program": "our DFT code", "energy_above_hull_meV_per_atom": 32, "magnetic_order": "none"}, "notes_on_the_results": {"notes": ["Within 1.5 eV of the Fermi level the density of states, per eV and atom and averaged over about 0.1 eV, is highest (0.61) at the upper end of that range. Unaveraged, it is under 0.002, as in a gap or a very light band, from about −3.59 to −0.54 eV.", "The remaining notes are on the crystal's structure and ground state.", "The ground state's Fermi level lies about 0.5 eV above a gap of about 3.1 eV, with 2 electrons between them for every 46 atoms. A functional without exact exchange, or a high symmetry, can spread out a carrier that the real crystal traps."]}, "run_times": {"this_property": ["Our DFT code, r²SCAN single point with density of states, 2 runs (46 atoms, 81 k-points, 612-point k-mesh for the density of states): 1.7 to 2.3 min each on 16 vCPUs (AMD EPYC).", "Of these, the runs added for the analysis of the shells (methods run: r²SCAN) used 27 vCPU-minutes.", "Of these, the runs added for the analysis of the Fermi level (methods run: r²SCAN) used 37 vCPU-minutes.", "A calculation may also rest on runs that weren't added for it."]}}